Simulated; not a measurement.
{"subject": "a clean grain boundary", "material": "W (bcc)", "boundary": "Σ55 (9-52)[11-2] symmetric tilt boundary", "method": "Plane-wave PAW DFT in our DFT code, at 0 K, without vibrations or spin–orbit coupling. The cell is a periodic bicrystal of 82 atoms, with two equivalent boundaries about 13 Å apart. r²SCAN relaxed its atoms (to 0.01 eV/Å, from a shaken start in place of the program's test for saddles) and its third vector, with the other two held at r²SCAN's bulk lattice. The boundary's energy is the bicrystal's excess over the perfect crystal, on the same k-points in the plane. The work of separation is the energy to part one boundary into two faces in the same repeat, so it has no plastic work and no larger reconstruction. The faces are as the cut leaves them, and may keep part of the boundary. r²SCAN relaxed the faces on a coarser mesh, and their energy is on the bicrystal's. The values in PBEsol and RPBE are single points on r²SCAN's structures, scaled evenly to each method's own bulk volume. The bicrystal's mesh has 66 k-points, a Gaussian smearing of 0.15 eV is extrapolated to none, and the smooth cutoff's middle is 450 eV in r²SCAN, 450 eV in PBEsol and 450 eV in RPBE. The search for lower electronic states was on for these energies.", "search": "Potentials only proposed the structures. 3,233 trials, many with annealing, varied the grains' slide and the boundary's number of atoms, in repeats of up to 2 coincidence cells. Most ran on the learned potential NEP89, and the learned potential PET-MAD ranked the best. The first two searches, which were independent, ended on the same energy. r²SCAN relaxed 4 candidates, and this is the lowest that ended soundly, or the simplest within 0.003 J/m² plus 0.7% of it. The cut is the weakest that the potential found among 69 flat and wavy ones.", "lab_check": "This sort missed its lab check, of clean boundaries in metals. The median of three of our higher-energy boundaries stood for a polycrystal. The energies were measured hot, and ours are at 0 K. Works of separation are unchecked.", "our_tests": "These are of samples from all our crystals. Of 62 boundaries searched again, about three times as long and from other seeds, 4 fell by 3 to 5% in energy and no other by over 1%. In 30, grains 1.7 times as thick changed the energy by 1.3% on average (at most 6.5%), and the excess volume by 0.03 Å (10% of its mean). Relaxing 13 again, with no symmetry and the program's own tolerances and test for saddles, left 12 within 0.5%, while one grain of the other transformed. On six, VASP's r²SCAN was within 3% of our DFT code's in the work of separation, and in the energy within 4%, or 0.003 J/m² for a twin of 0.02.", "geometry": {"relation": "The upper grain is the lower one turned by 180° about the boundary's normal.", "disorientation_deg": 38.6, "lower_grain's_directions": {"x": "[11-2]", "y": "[4 10 7]"}, "r²SCAN_lattice_constants_A": [3.169, 3.169, 3.169], "in_series": ["symmetric tilt about [11-2], at 38.6° (the tilt angle, which is 0° on (1-10))"]}, "boundary_energy_J_m2": {"r²SCAN": 2.901, "PBEsol": 2.788, "RPBE": 2.59}, "work_of_separation_J_m2": {"r²SCAN": 5.03, "PBEsol": 5.21, "RPBE": 4.35}, "agreement": "The methods agree on the sign of the boundary's energy, and span 11% of r²SCAN's value. The methods agree on the sign of the work of separation, and span 17% of r²SCAN's value.", "r²SCAN_plain_faces": {"about": "r²SCAN relaxed the perfect crystal's slab, 14 Å thick or more and in its smallest repeat, at the flat cut on this plane that the potential found weakest. Where the grains' planes differ, it's the mean of their two slabs. The work to those faces is the work of that cleaving less the boundary's energy.", "work_of_cleaving_the_perfect_crystal_J_m2": 7.91, "work_of_separation_to_those_faces_J_m2": 5.01}, "r²SCAN_form": {"about": "A bond joins atoms within 3.83 Å. An atom is disturbed if its nearest shells, of twelve or more atoms, lie, as a root mean square, over a tenth of the shortest bond from their places in either grain. A hole's radius is the distance from its middle to the nearest nucleus. Counts are for one boundary.", "excess_volume_A3_per_A2": 0.34, "repeat_in_coincidence_cells": 1, "repeat's_area_A2": 52.7, "the_boundary's_plane_is": "a glide plane", "disturbed_atoms_per_nm2": 30.4, "net_bonds_missing_per_nm2": 15.2, "bonds_cut_in_separation_per_nm2": 49.4, "shortest_distances_A": {"bicrystal": {"W–W": 2.44}, "bulk": {"W–W": 2.74}}, "roomiest_hole's_radius_A": {"bicrystal": 2.23, "bulk": 1.77}}, "r²SCAN_sites": {"about": "The 10 most disturbed of the boundary's unlike sites, and then the bulk's.", "columns": ["element", "height_over_the_boundary_A", "in_each_repeat", "bonds", "shortest_bond_A", "mean_bond_A", "voronoi_volume_A3", "bader_charge_e"], "rows": [["W", 0.56, 2, 12, 2.44, 2.92, 16.3, -0.14], ["W", 0.6, 2, 13, 2.63, 2.95, 16.8, -0.08], ["W", 0.8, 2, 14, 2.67, 3.03, 18.1, 0.13], ["W", 1.74, 2, 12, 2.44, 2.89, 16.0, -0.18], ["W", 1.08, 2, 14, 2.68, 3.08, 18.5, 0.05], ["W", 1.86, 2, 13, 2.63, 2.93, 17.1, 0.07], ["W", 2.41, 2, 13, 2.64, 2.96, 17.2, 0.01], ["W", 2.76, 2, 13, 2.61, 2.9, 15.9, -0.09], ["W", 2.12, 2, 14, 2.55, 2.95, 16.3, 0.06], ["W", 3.06, 2, 14, 2.72, 2.92, 16.1, 0.05], ["W", "bulk", null, 14, 2.74, 2.93, 15.9, 0.0]]}, "r²SCAN_other_forms": [{"repeat_in_coincidence_cells": 1, "boundary_energy_J_m2": 3.003, "excess_volume_A3_per_A2": 0.35}, {"repeat_in_coincidence_cells": 2, "boundary_energy_J_m2": 3.014, "excess_volume_A3_per_A2": 0.35}], "r²SCAN_structure": {"about": "The relaxed bicrystal, in Cartesian Å. One boundary lies at z = 12.73, and the other at about 0.", "cell": [[7.762, 0.0, 0.0], [-1.294, 6.784, 0.0], [0.0, 0.0, 25.459]], "atoms": ["W 0.42 4.75 0.56", "W 3.09 5.62 0.60", "W 5.62 6.44 0.80", "W 1.63 0.63 1.08", "W 4.11 1.48 1.74", "W 6.72 2.32 1.86", "W 1.63 3.15 2.12", "W 4.24 4.07 2.41", "W 6.79 4.91 2.76", "W 1.64 5.78 3.06", "W 4.23 6.62 3.35", "W 0.33 0.71 3.59", "W 2.89 1.58 3.98", "W 5.51 2.44 4.27", "W 0.33 3.30 4.55", "W 2.92 4.17 4.85", "W 5.51 5.03 5.16", "W 0.33 5.89 5.45", "W 2.92 6.75 5.76", "W 6.79 0.83 6.06", "W 1.62 1.70 6.36", "W 4.20 2.56 6.67", "W 6.79 3.43 6.97", "W 1.61 4.29 7.28", "W 4.20 5.15 7.57", "W -0.98 6.01 7.88", "W 2.90 0.09 8.18", "W 5.49 0.95 8.46", "W 0.34 1.82 8.75", "W 2.90 2.68 9.14", "W 5.47 3.56 9.38", "W 0.30 4.40 9.67", "W 2.91 5.27 9.97", "W 5.47 6.11 10.32", "W 1.60 0.25 10.61", "W 4.28 1.07 10.87", "W 6.89 1.91 10.99", "W 1.60 2.76 11.65", "W 4.08 3.73 11.92", "W 6.62 4.56 12.12", "W 1.52 5.42 12.17", "W 6.05 2.03 13.29", "W 3.38 1.17 13.33", "W 0.85 0.34 13.53", "W 4.84 6.15 13.81", "W 2.36 5.30 14.46", "W -0.25 4.46 14.59", "W 4.83 3.64 14.85", "W 2.23 2.72 15.14", "W -0.33 1.87 15.49", "W 4.83 1.00 15.79", "W 2.24 0.17 16.07", "W 6.14 6.07 16.32", "W 3.58 5.21 16.71", "W 0.96 4.34 17.00", "W 6.14 3.48 17.28", "W 3.55 2.61 17.58", "W 0.96 1.75 17.89", "W 6.14 0.89 18.18", "W 3.55 0.03 18.49", "W -0.33 5.95 18.79", "W 4.85 5.09 19.09", "W 2.27 4.23 19.40", "W -0.32 3.36 19.69", "W 4.86 2.50 20.00", "W 2.27 1.64 20.30", "W 7.44 0.78 20.61", "W 3.57 6.69 20.91", "W 0.98 5.84 21.19", "W 6.12 4.97 21.48", "W 3.56 4.11 21.87", "W 1.00 3.22 22.11", "W 6.17 2.39 22.40", "W 3.56 1.52 22.70", "W 1.00 0.67 23.05", "W 4.87 6.54 23.34", "W 2.19 5.71 23.60", "W -0.42 4.87 23.72", "W 4.87 4.02 24.38", "W 2.38 3.05 24.65", "W -0.15 2.23 24.85", "W 4.95 1.36 24.90"]}, "run_times": ["search for the boundary's low forms, on the learned potential NEP89 (in LAMMPS) and the learned potential PET-MAD, 2 runs: 599 to 652 s each on 16 vCPUs (AMD EPYC, Intel Xeon).", "r²SCAN relaxation of the bulk, in our DFT code (1 atoms): 18 s on 16 vCPUs (AMD EPYC).", "r²SCAN relaxation of one form of the boundary, with single points of it and of the perfect crystal, in our DFT code, 3 runs (82 to 84 atoms): 420 to 613 s each on 16 vCPUs (AMD EPYC, Intel Xeon).", "r²SCAN relaxation of one form of the boundary, with single points of it and of the perfect crystal, in our DFT code (162 atoms): 584 s on 32 vCPUs (AMD EPYC).", "r²SCAN single points of the bicrystal and the perfect crystal, in our DFT code, 2 runs (82 to 84 atoms): 1,675 to 2,027 s each on 16 vCPUs (AMD EPYC, Intel Xeon).", "search for the weakest cut, on the learned potential PET-MAD (82 atoms): 47 s on 16 vCPUs (AMD EPYC).", "r²SCAN relaxation and single point of the cleaved cell, in our DFT code, 2 runs (47 to 82 atoms): 516 to 1,465 s each on 16 vCPUs (AMD EPYC).", "PBEsol relaxation of the bulk, in our DFT code (1 atoms): 13 s on 16 vCPUs (AMD EPYC).", "PBEsol single points of the bicrystal and the perfect crystal, in our DFT code (42 atoms): 882 s on 16 vCPUs (Intel Xeon Platinum 8488C).", "PBEsol single point of the cleaved cell, in our DFT code, in which at least one calculation stopped for want of memory: 842 s on 16 vCPUs (Intel Xeon).", "PBEsol single point of the cleaved cell, in our DFT code (82 atoms): 22 s on one H100.", "RPBE relaxation of the bulk, in our DFT code (1 atoms): 14 s on 16 vCPUs (AMD EPYC).", "RPBE single points of the bicrystal and the perfect crystal, in our DFT code (42 atoms): 691 s on 16 vCPUs (Intel Xeon 6975P-C).", "RPBE single point of the cleaved cell, in our DFT code (82 atoms): 597 s on 16 vCPUs (Intel Xeon 6975P-C).", "r²SCAN single points of the bicrystal and the perfect crystal, in our DFT code (162 atoms): 3,134 s on 32 vCPUs (Intel Xeon).", "search for the perfect crystal's weakest flat cut, on the learned potential PET-MAD (47 atoms): 21 s on 8 vCPUs (AMD EPYC)."]}